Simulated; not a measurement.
{"formula": "Y6Ge3S14", "space_group": "P3", "property": "electric field gradients and quadrupole couplings", "method": {"name": "r²SCAN", "program": "dft", "known_error": "In our tests on 74 crystals, 83 quadrupole couplings of various elements lay typically 10% from the measured ones, and within 25% four times in five, though small ones can be far off."}, "notes": ["The gradients are for atoms at rest. Vzz is the tensor's principal value of largest size. A coupling is the size of eQVzz/h, for the isotope's tabulated quadrupole moment Q (Stone, IAEA, INDC(NDS)-0833, 2021). A site's number counts its element's sites in the structure's order.", "The remaining notes are on the crystal's structure and ground state.", "The gap in r²SCAN is typically 20 to 30% too narrow, by our tests."], "structure": {"cell": {"a": 9.822, "c": 5.906}, "sites": [["Y", "3d", 0.0256, 0.4714, 0], ["Y", "3d", 0.3034, 0.193, 0.5149], ["Ge", "1a", 0, 0, 0.0908], ["Ge", "1b", "1/3", "2/3", 0.5789], ["Ge", "1c", "2/3", "1/3", 0.2234], ["S", "1a", 0, 0, 0.7177], ["S", "1b", "1/3", "2/3", 0.2072], ["S", "3d", 0.0896, 0.2351, 0.2494], ["S", "3d", 0.1889, 0.7569, 0.7404], ["S", "3d", 0.4047, 0.2293, 0.9513], ["S", "3d", 0.515, 0.0786, 0.4466]], "relaxed_in": "r²SCAN", "starting_structure": "a calculated one from the Alexandria database"}, "values": {"sites": {"Y1": {"Vzz_1e21_V_per_m2": -5.25, "asymmetry": 0.59}, "Y2": {"Vzz_1e21_V_per_m2": -5.67, "asymmetry": 0.2}, "Ge1": {"Vzz_1e21_V_per_m2": -1.2, "asymmetry": 0.0, "isotope": "73Ge", "quadrupole_coupling_size_MHz": 5.7, "highest_NQR_line_MHz": 0.951}, "Ge2": {"Vzz_1e21_V_per_m2": -2.19, "asymmetry": 0.0, "isotope": "73Ge", "quadrupole_coupling_size_MHz": 10.4, "highest_NQR_line_MHz": 1.73}, "Ge3": {"Vzz_1e21_V_per_m2": 0.192, "asymmetry": 0.0, "isotope": "73Ge", "quadrupole_coupling_size_MHz": 0.908, "highest_NQR_line_MHz": 0.151}, "S1": {"Vzz_1e21_V_per_m2": 13.9, "asymmetry": 0.0, "Vzz_axis": "along c (towards a neighbouring Ge)", "isotope": "33S", "quadrupole_coupling_size_MHz": 23.3, "highest_NQR_line_MHz": 11.7}, "S2": {"Vzz_1e21_V_per_m2": 14.2, "asymmetry": 0.0, "Vzz_axis": "along c (towards a neighbouring Ge)", "isotope": "33S", "quadrupole_coupling_size_MHz": 23.9, "highest_NQR_line_MHz": 12.0}, "S3": {"Vzz_1e21_V_per_m2": 13.2, "asymmetry": 0.08, "Vzz_axis": "towards a neighbouring Ge", "isotope": "33S", "quadrupole_coupling_size_MHz": 22.2, "highest_NQR_line_MHz": 11.1}, "S4": {"Vzz_1e21_V_per_m2": 13.0, "asymmetry": 0.12, "Vzz_axis": "towards a neighbouring Ge", "isotope": "33S", "quadrupole_coupling_size_MHz": 21.8, "highest_NQR_line_MHz": 10.9}, "S5": {"Vzz_1e21_V_per_m2": -3.85, "asymmetry": 0.78, "Vzz_axis": "at 72° to its shortest bond (to Y)", "isotope": "33S", "quadrupole_coupling_size_MHz": 6.46, "highest_NQR_line_MHz": 3.55}, "S6": {"Vzz_1e21_V_per_m2": 4.33, "asymmetry": 0.54, "Vzz_axis": "towards a neighbouring Ge", "isotope": "33S", "quadrupole_coupling_size_MHz": 7.26, "highest_NQR_line_MHz": 3.81}}}, "ground_state": {"method": "r²SCAN", "program": "dft", "energy_above_hull_meV_per_atom": 27, "magnetic_order": "none"}, "notes_on_the_results": {"notes": ["By Löwdin's projections, S1's p orbital along the axis of Vzz holds 1.31 electrons, and the two across it 1.69 each on average; S2's p orbital along the axis of Vzz holds 1.30 electrons, and the two across it 1.70 each on average; S3's p orbital along the axis of Vzz holds 1.32 electrons, and the two across it 1.67 each on average. These counts move charge from anions to cations, so they compare only between sites with like neighbours, and to about 0.03 electron. In our tests such counts followed large changes of a gradient, but not always those of about 10%."]}, "run_times": {"this_property": ["r²SCAN single point with electric field gradients (23 atoms, 112 k-points): 13 s on 16 vCPUs (AMD EPYC).", "r²SCAN single point (23 atoms, 112 k-points): 27 s on 16 vCPUs (AMD EPYC).", "Together these used 11 vCPU-minutes."]}}